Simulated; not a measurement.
{"formula": "Sc4CoNi2Au", "space_group": "R-3m", "property": "altermagnetism and spin splitting", "method": {"name": "r²SCAN", "program": "dft", "known_error": "Its classing of a given order agreed with a second analysis for all 137 antiferromagnets in our tests, so it is as sure as the calculated order and structure."}, "notes": ["The values leave out spin–orbit coupling.", "The remaining notes are on the crystal's structure and ground state.", "r²SCAN puts the magnetic metals Cr, Fe and Co too low in energy beside many of their compounds, so one that has been made can seem unstable, most of all where that element is among its competing phases.", "r²SCAN can give a metal moments that are too large, or that the real one lacks, and can choose the wrong order."], "structure": {"cell": {"a": 4.545, "c": 22.425}, "sites": [["Sc", "6c", 0, 0, 0.1198], ["Sc", "6c", 0, 0, 0.3712], ["Co", "3a", 0, 0, 0], ["Ni", "6c", 0, 0, 0.253], ["Au", "3b", 0, 0, 0.5]], "relaxed_in": "r²SCAN", "starting_structure": "a calculated one from the Alexandria database"}, "values": {"is_altermagnet": false, "largest_spin_moment_within_a_sphere_μB": 1.41}, "ground_state": {"method": "r²SCAN", "program": "dft", "energy_above_hull_meV_per_atom": 31, "magnetic_order": "antiferromagnetic"}, "notes_on_the_results": {"notes": ["In the calculated order, spins are parallel out to 7.87 Å, and opposed in all of the Co–Co pairs at 7.92 Å and in none at 9.09 Å. The real crystal's pattern can be another.", "It isn't an altermagnet, since a translation takes one spin's atoms to the other's, which makes the two spins' bands the same at every k-point. None of the orders that were searched is one."]}}